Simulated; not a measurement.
{"formula": "Fe2NiRh5", "space_group": "I4/mmm", "property": "relaxed structure and formation energy", "method": {"name": "r²SCAN", "program": "dft", "known_error": "On magnetic metals in our tests, it missed measured formation enthalpies by 0.08 eV per atom and volumes by 2% on average. Its competing phases and elements may have used any of our builds. Put on one zero, their energies agreed within 0.13 meV per atom in nine of ten, but about one magnetic run in fifty ended in another state."}, "notes": ["A learned potential took the relaxation's first steps, and DFT finished it. No distortion of lower symmetry was looked for, except any that an order of spins or orbitals brings, so the crystal may be unstable against one.", "The hull is built from a list of measured and predicted phases of these elements, in the same method. Most of those were relaxed by a learned potential and then loosely by DFT, which in a few left the potential's cell as it was.", "In our tests the cohesive energies of 22 transition metals missed by 0.4 eV per atom on average, and a compound carries its elements' errors in proportion.", "The states at the Fermi level are averaged over about 0.1 eV.", "A label such as Rh1 counts that element's sites, in the structure's order.", "The formation energy is relative to ferromagnetic bcc Fe, ferromagnetic fcc Ni and fcc Rh.", "Our list of phases has no other structure of this formula, so none was compared.", "r²SCAN puts the magnetic metals Cr, Fe and Co too low in energy beside many of their compounds, so one that has been made can seem unstable, most of all where that element is among its competing phases. In our tests, the formation energies of CoSb, Co₂P, Zr₂Co, HfCo₂, FeGe, FeSi and Cr₃Si lay about 0.1 to 0.2 eV per atom above measured ones, but those of Pt's alloys with Cr or Fe (CrPt₃, FePt, FePt₃ and Fe₃Pt) lay about as far below.", "r²SCAN can give a metal moments that are too large, or that the real one lacks, and can choose the wrong order."], "structure": {"cell": {"a": 5.332, "c": 7.418}, "sites": [["Fe", "4c", 0, 0.5, 0], ["Ni", "2a", 0, 0, 0], ["Rh", "2b", 0, 0, 0.5], ["Rh", "8f", 0.25, 0.25, 0.25]], "relaxed_in": "r²SCAN", "before_relaxation": {"source": "a calculated one from the Alexandria database", "space_group": "I4/mmm", "cell": {"a": 5.366, "c": 7.49}, "sites": [["Fe", "4c", 0, 0.5, 0], ["Ni", "2a", 0, 0, 0], ["Rh", "2b", 0, 0, 0.5], ["Rh", "8f", 0.25, 0.25, 0.25]]}}, "values": {"formation_energy_eV_per_atom": -0.083, "energy_above_hull_meV_per_atom": 42, "cohesive_energy_eV_per_atom": 5.23, "band_gap_eV": 0.0, "states_at_fermi_level_per_eV_per_atom": 0.97, "unenhanced_sommerfeld_coefficient_mJ_per_K2_per_mol_of_atoms": 2.28, "density_g_per_cm3": 10.79, "volume_Å3_per_atom": 13.18, "magnetic_order": "ferromagnetic", "kind_of_order_is_decided_in_this_method": true, "net_moment_μB_per_formula_unit": 9.51, "dimensions_of_bonding": 3, "is_polar": false, "nearest_neighbours_Å": {"Fe–Rh": 2.64, "Ni–Rh": 2.64, "Rh–Rh": 2.64}, "neighbours": {"Fe": "10 Rh (8 at 2.64 and 2 at 2.67 Å) and 2 Ni at 2.67 Å [cuboctahedron]", "Ni": "8 Rh at 2.64 Å and 4 Fe at 2.67 Å [cuboctahedron]", "Rh1": "8 Rh at 2.64 Å and 4 Fe at 2.67 Å [cuboctahedron]", "Rh2": "4 Fe at 2.64 Å, 2 Ni at 2.64 Å and 6 Rh (2 at 2.64 and 4 at 2.67 Å) [cuboctahedron]"}, "shortest_distances_of_other_pairs_Å": {"Fe–Fe": 3.71}, "lowest_mixture_of_other_formulas": [{"formula": "FeRh7", "space_group": "Fm-3m", "share_of_atoms": 0.5, "formation_energy_eV_per_atom": -0.065, "structure_is_from": "Alexandria"}, {"formula": "FeRh", "space_group": "Pm-3m", "share_of_atoms": 0.25, "formation_energy_eV_per_atom": -0.235, "structure_is_from": "the Materials Project"}, {"formula": "FeNi2Rh", "space_group": "P4/mmm", "share_of_atoms": 0.25, "formation_energy_eV_per_atom": -0.135, "structure_is_from": "Alexandria"}], "energy_above_that_mixture_meV_per_atom": 42}, "run_times": {"relaxation_and_ground_state": ["The learned potential PET-OMat, first guess at the structure, which DFT may not use (8 atoms): 7 s on 4 vCPUs (Intel Xeon).", "r²SCAN single point, 11 runs: from 11 s (8 atoms, 5×5×5 k-mesh, spin-polarised) to 53 s (8 atoms, 10×10×10 k-mesh, spin-polarised) on 4 vCPUs (Intel Xeon), summing to 4.4 min.", "r²SCAN single point, 5 runs (spin-polarised): from 10 s (16 atoms, 192 k-points, light settings) to 2.8 min (32 atoms, 256 k-points) on 16 vCPUs, summing to 3.7 min.", "r²SCAN relaxation, 4 runs (spin-polarised): from 10 s (8 atoms, 7×7×7 k-mesh, 6 steps) to 2.0 min (32 atoms, 100 k-points, 5 steps) on 16 vCPUs, summing to 3.9 min.", "r²SCAN single point with band energies (8 atoms, 1,024 k-points, bands at 194 k-points, spin-polarised): 25 s on 16 vCPUs (Intel Xeon).", "Together these used 2.4 vCPU-hours."]}}